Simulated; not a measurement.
{"formula": "Sr2CaPd4Sb3", "space_group": "P-4m2", "property": "orbital make-up of the electronic states", "method": {"name": "r²SCAN, with Löwdin's projections of the states", "program": "our DFT code", "known_error": "In our tests on 61 crystals, our DFT code and VASP agreed within 0.05 eV on a centre and 1 point on a share nine times in ten, but another choice of orbitals often changes a share by 10 to 60% of itself, and typically moves a centre by 0.1 eV, or by 0.3 for an early metal's d and 0.7 for a metal's p."}, "notes": ["Our DFT code projects the states on free atoms' orbitals, made orthogonal by Löwdin's method, and our own script averages over energy, so counts and shares are approximate.", "A shell's centre is the mean energy of the middle 80% of its filled states, over all its element's atoms, and its marks are the means around their 10% and 90% points. Its count includes its share of the bonds, so a formally empty shell has one too.", "Energies are from the Fermi level, and states are counted down to −12 eV, or −17 for Sb 5s and Sb 5p. A shell may have gaps between its marks, so its centre is a mean and needn't be a level. Weight in a distant band can pull a mark far out, and the centre too.", "Densities of states are of both spins, and are converged to about 5%, except beside narrow peaks and in dips. Those at the Fermi level are averaged over about 0.1 eV, so beside a steep edge they take in its tail.", "The rest of the states lies in shells that aren't named, such as most elements' outer s, or in no orbital, as between the atoms. Most metals' empty p shells aren't projected on, so their neighbours' counts and shares take in part of that weight.", "The empty d shells of Sr and Ca are projected on for the shares, and not for the counts.", "The d shells of Sr and Ca are wide enough to take in part of the neighbours' states, so their weight at the Fermi level can be too high.", "These states are calculated without spin–orbit coupling, which would split Sb 5p."], "structure": {"cell": {"a": 4.623, "c": 11.198}, "sites": [["Sr", "2g", 0, 0.5, 0.2736], ["Ca", "1a", 0, 0, 0], ["Pd", "1c", 0.5, 0.5, 0.5], ["Pd", "1d", 0, 0, 0.5], ["Pd", "2g", 0, 0.5, 0.8572], ["Sb", "1b", 0.5, 0.5, 0], ["Sb", "2g", 0, 0.5, 0.6243]], "relaxed_in": "r²SCAN", "starting_structure": "a calculated one from the Alexandria database"}, "values": {"filled_shells": {"Pd 4d": {"electrons_per_atom": 9.5, "centre_eV": -3.14, "lower_mark_eV": -4.4, "upper_mark_eV": -1.7}, "Sb 5s": {"electrons_per_atom": 1.7, "centre_eV": -9.79, "lower_mark_eV": -10.4, "upper_mark_eV": -5.1}, "Sb 5p": {"electrons_per_atom": 4.0, "centre_eV": -3.07, "lower_mark_eV": -5.0, "upper_mark_eV": -0.6}}, "states_at_the_fermi_level_per_eV_per_atom": 0.46, "mean_states_per_eV_per_atom_in_ranges_from_the_fermi_level": {"−1.5 to 0 eV": 0.54, "−0.3 to 0 eV": 0.45, "0 to 0.3 eV": 0.41, "0 to 1.5 eV": 0.35}, "shares_at_the_fermi_level_percent": {"Sb 5p": 36, "Pd 4d": 27, "Sr 4d": 18, "Ca 3d": 5, "Sb 5s": 3, "the rest": 12}, "states_at_the_fermi_level_per_eV_per_atom_of_its_element": {"Sr 4d": 0.41, "Ca 3d": 0.22, "Pd 4d": 0.31, "Sb 5s": 0.041, "Sb 5p": 0.55}}, "ground_state": {"method": "r²SCAN", "program": "our DFT code", "energy_above_hull_meV_per_atom": 47, "magnetic_order": "none"}, "notes_on_the_results": {"notes": ["Within 1.5 eV of the Fermi level the density of states, per eV and atom and averaged over about 0.1 eV, is highest (0.71) at −0.95 eV. Within 1.5 eV of the Fermi level it is lowest (0.29) at +0.60 eV."]}, "run_times": {"this_property": ["Our DFT code, r²SCAN single point with density of states, 2 runs (10 atoms, 256 k-points, 1,176-point k-mesh for the density of states): 44 to 46 s each on 16 vCPUs (AMD EPYC).", "Of these, the runs added for the analysis of the shells (methods run: r²SCAN) used 12 vCPU-minutes.", "Of these, the runs added for the analysis of the Fermi level (methods run: r²SCAN) used 12 vCPU-minutes.", "A calculation may also rest on runs that weren't added for it."]}}